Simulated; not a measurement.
{"property": "core-level binding energies and their shifts (XPS)", "surface": "Si(100)-(2×1), with one Cl on each dimer atom", "species": "AlEt3 (triethylaluminium), after a reaction on the surface. It is split into C4H10AlCl (with Cl from the slab, with no bond to the surface) and C2H5 (bonded to the surface's Si). Within the adsorbate 1 Al–C bond opened. Within the slab 1 Si–Cl bond opened.", "structure_from": "r²SCAN+rVV10 in our DFT code relaxed it, after a search with a learned potential. That search was for the whole adsorbate and met this product on the way, so other products may lie lower, and the barrier to it wasn't calculated. In that functional it lies at -1.70 eV from the clean slab and the free adsorbate.", "series": ["Core levels of the products of the adsorption of compounds of Al on Si(100)-(2×1), with one Cl on each dimer atom, changing the ligands", "Core levels of the products of the adsorption of AlEt3 on the Cl-ended (100) faces of Si and Ge, changing the share of Ge", "Core levels of the products of the adsorption of AlEt3 on Si(100), changing how the surface is ended"], "slab": "The slab was cut from the bulk crystal, with 7 atomic layers and an H-capped back. The lowest 2 layers and their H are held. Here its cell has 56 Si, 31 H, 8 Cl, Al and 6 C in all, on 1.18 nm², which makes 0.85 of the added species per nm².", "definition": "A binding energy is the energy that takes one electron out of that atom's core shell, with the other electrons relaxed and the nuclei held, as in the main line of an X-ray photoelectron spectrum (XPS). It counts from the clean face's vacuum level, with the substrate's own lines held where they are on the clean face, as spectra are aligned in practice. A measured spectrum counts from the sample's Fermi level, and so lies several eV lower, so it's the distances between the lines here, the substrate's included, that compare with one. A shift is this line less the other, so that a positive one is a higher binding energy. Its initial-state part is the change in the depth of the shell's Kohn–Sham level without a hole, and its final-state part is the rest, which is negative where the hole is better screened. Satellites, multiplets and vibrations are left out.", "method": "Plane-wave PAW DFT in VASP 6.6.1, in r²SCAN, HSE06 and PBEsol, all on that one structure, with a cutoff of 450 eV, real-space projectors, Gaussian smearing of 0.05 eV, a shifted 2×2 mesh, and the Coulomb kernel cut off across the vacuum. The PAW files are Si_GW, H, Cl_GW, Al_GW and C. Each energy is the difference of two self-consistent total energies, with and without the hole (ΔSCF). The hole is spherical and has no spin, and the rest of the core is frozen. The runs have no spin. The electron leaves the slab. Our own classical correction turns the thin slab, with a hole in every cell, into a thick solid with one hole. It treats the hole as a charge in a layered dielectric (after Komsa and Pasquarello, Phys. Rev. Lett. 110, 095505, 2013), whose permittivity is the slab's own answer to a field in r²SCAN. With a hole the bands' fillings are held, with few or no empty bands, so VASP's warnings of too few bands and of their order are expected. The energy is minimised until a step gains under 3 meV, or for at most 16 steps (twice, if those still gain over 30), in PBEsol from the ground state's orbitals, and then in each other functional from the last one's. That aims at the state which grows out of the ground state, though where the hole pulls an empty level down, electrons can drift into it. HSE06 took one point of that mesh, plus r²SCAN's change from there to the whole mesh. Charges are Bader's, from critic2, and count the hole's own. They're only a rough guide to a shift, since a hole makes its atom's basin swell, and the border between two atoms of one element moves easily. So a species' gain of Bader electrons overstates what the hole draws from the slab, most of all where its atom is bonded to the surface. A bond here is a distance within about 0.4 Å of the sum of two covalent radii. For H that is 0.3 Å, so a line's fragment may be named without an H that bridges to the surface.", "scale": "The calculation gives only differences, so each functional is made to match one measured line of each element, which no shift depends on: Al 2p3/2 at 72.7 eV from the Fermi level in aluminium (as given by Preobrajenski et al., 2021), with HSE06 made to match r²SCAN on AlCl3 gas instead; C 1s at 290.84 eV in CH4 gas (as given by Wang and Chong, 2025); Si 2p3/2 at 107.1 eV in SiH4 gas (our estimate from the 107.3 eV that Ozaki et al., 2016 give for Si 2p, which we take for the doublet's centre); Cl 2p3/2 at 207.39 eV in HCl gas (as given by Beach, 1985). ", "known_errors": "Our lab check was on bare and ended faces of Si, Ge, diamond and SiC, small organic molecules on Si and Ge, and bare III–V faces. r²SCAN missed 31 measured shifts between two lines of one element in one sample by 0.12 eV on average, or 25% of their mean size (HSE06 by 0.12 eV and PBEsol by 0.14 eV), and by 0.6 at most, and had the right sign in 24 of the 25 of 0.2 eV or more. It missed 6 distances between lines of unlike elements by 0.17 eV on average, or 0.06% (HSE06 by 0.16 eV and PBEsol by 0.24 eV), and by 0.3 at most. In a change of those from one species or surface to another it missed by 0.23 eV, or 25% of the changes' mean size. That met our own marks. It had no case like this one, with such a species on this sort of substrate, so these values' errors may be larger. The scale of Al is set in a metallic crystal, and carries over to other materials less well. On such scales r²SCAN's binding energies of gases were off from measurements by -0.1 to +0.1 eV for Sn, -1.2 to -0.3 eV for Ti, -1.1 to -0.3 eV for Cr, +0.3 to +0.4 eV for Fe and +0.2 to +0.9 eV for Co (at most 0.3%), and no other element was tested. A distance between such a line and another element's has that error too, and shifts between like compounds should be surer. On the molecules by which we chose the PAW files, r²SCAN's shifts differed on average from those of all-electron PySCF, whose whole core relaxes, by 0.15 eV for Al (6%; 6 molecules; 0.09 eV in the final-state part alone), 0.05 eV for C (1%; 10 molecules; 0.03 eV in the final-state part alone), 0.18 eV for Si (7%; 6 molecules; 0.11 eV in the final-state part alone) and 0.09 eV for Cl (3%; 7 molecules; 0.03 eV in the final-state part alone). In tests on a few insulators and semiconductors, a line moved by 0.03 eV on average and 0.16 at most with the holes twice as far apart, at the same coverage (21 holes, in PBEsol); by 0.03 eV on average and 0.10 at most with a thicker slab (9 holes, in PBEsol); by 0.01 eV on average and 0.08 at most with a finer k-mesh (15 holes, in PBEsol); by 0.03 eV on average and 0.13 at most with a cutoff of 600 eV and exact projectors (9 holes, in r²SCAN). No shift of a surface species from a free molecule was checked against measurements, and such a one also has the error of the face's vacuum level. The lines are for this coverage, and include the field of the species in the other cells. In three PBEsol tests outside metals, a quarter of the coverage moved a line by 0.14 to 0.37 eV, or 14 to 27% of the species' change to the vacuum level. A line also depends on its structure: bonds 0.02 Å shorter moved one molecule's Hf 4f by 0.22 eV.", "substrate": {"about": "Its own lines are of a hole on one atom near the clean slab's middle, which is only 6 Å under its outermost atoms, moved by their initial-state shifts to the mean of that element's atoms there.", "binding_energy_eV": {"Si 2p3/2": {"r²SCAN": 104.93, "HSE06": 105.07, "PBEsol": 105.01}}, "standard_deviation_of_those_atoms'_levels_in_r²SCAN_eV": {"Si": 0.14}, "electronic_permittivity_in_the_slab's_middle_in_r²SCAN": 11.4, "change_of_the_vacuum_level_from_the_clean_face's_in_r²SCAN_eV": 0.01}, "lines": [{"line": "Al 2p3/2", "atom": "Al1", "which_is": "Al in C4H10Al, bonded to 2 C, and to Cl of the surface", "atoms_like_it_with_itself": 1, "bond_lengths_ang": {"C": [1.95, 1.96], "surface Cl": [2.13]}, "height_over_the_clean_face's_outermost_heavy_atom_ang": 2.7, "binding_energy_eV": {"r²SCAN": 78.79, "HSE06": 78.79, "PBEsol": 78.65}, "shifts": [{"from": "free AlEt3's Al bonded to 3 C", "eV": {"r²SCAN": -0.12, "HSE06": -0.08, "PBEsol": -0.22}, "initial-state_part_in_r²SCAN_eV": 1.07, "final-state_part_in_r²SCAN_eV": -1.19}], "in_r²SCAN": {"bader_charge_without_and_with_the_hole_e": [2.25, 2.24], "species'_gain_of_bader_electrons_with_the_hole": 0.37, "correction_for_the_hole's_images_already_included_eV": 3.38}}, {"line": "C 1s", "atom": "C2", "which_is": "C in C2H5, bonded to 2 H and C, and to Si of the surface", "atoms_like_it_with_itself": 1, "bond_lengths_ang": {"H": [1.1, 1.1], "C": [1.52], "surface Si": [1.88]}, "height_over_the_clean_face's_outermost_heavy_atom_ang": 0.0, "binding_energy_eV": {"r²SCAN": 288.97, "HSE06": 289.03, "PBEsol": 289.0}, "shifts": [{"from": "free AlEt3's C bonded to 2 H, C and Al", "eV": {"r²SCAN": -0.39, "HSE06": -0.37, "PBEsol": -0.48}, "initial-state_part_in_r²SCAN_eV": 1.49, "final-state_part_in_r²SCAN_eV": -1.88}], "in_r²SCAN": {"bader_charge_without_and_with_the_hole_e": [-0.66, -1.44], "species'_gain_of_bader_electrons_with_the_hole": 0.32, "correction_for_the_hole's_images_already_included_eV": 2.84}}, {"line": "C 1s", "atom": "C3", "which_is": "C in C4H10Al, bonded to 2 H, C and Al", "atoms_like_it_with_itself": 2, "bond_lengths_ang": {"H": [1.1, 1.1], "C": [1.53], "Al": [1.95]}, "height_over_the_clean_face's_outermost_heavy_atom_ang": 2.6, "binding_energy_eV": {"r²SCAN": 288.37, "HSE06": 288.43, "PBEsol": 288.46}, "shifts": [{"from": "free AlEt3's C bonded to 2 H, C and Al", "eV": {"r²SCAN": -1.0, "HSE06": -0.97, "PBEsol": -1.02}, "initial-state_part_in_r²SCAN_eV": 0.22, "final-state_part_in_r²SCAN_eV": -1.22}], "in_r²SCAN": {"bader_charge_without_and_with_the_hole_e": [-0.69, -1.37], "species'_gain_of_bader_electrons_with_the_hole": 0.13, "range_of_the_like_atoms'_initial-state_shifts_from_this_one_eV": [0.0, 0.1], "correction_for_the_hole's_images_already_included_eV": 3.4}}, {"line": "C 1s", "atom": "C4", "which_is": "C in C2H5, bonded to 3 H and C", "atoms_like_it_with_itself": 1, "bond_lengths_ang": {"H": [1.09, 1.09, 1.09], "C": [1.52]}, "height_over_the_clean_face's_outermost_heavy_atom_ang": 0.3, "binding_energy_eV": {"r²SCAN": 289.5, "HSE06": 289.53, "PBEsol": 289.44}, "shifts": [{"from": "free AlEt3's C bonded to 3 H and C", "eV": {"r²SCAN": -0.85, "HSE06": -0.82, "PBEsol": -0.93}, "initial-state_part_in_r²SCAN_eV": 0.83, "final-state_part_in_r²SCAN_eV": -1.68}], "in_r²SCAN": {"bader_charge_without_and_with_the_hole_e": [0.01, -1.11], "species'_gain_of_bader_electrons_with_the_hole": 0.19, "correction_for_the_hole's_images_already_included_eV": 2.92}}, {"line": "C 1s", "atom": "C5", "which_is": "C in C4H10Al, bonded to 3 H and C", "atoms_like_it_with_itself": 2, "bond_lengths_ang": {"H": [1.09, 1.09, 1.09], "C": [1.53]}, "height_over_the_clean_face's_outermost_heavy_atom_ang": 3.3, "binding_energy_eV": {"r²SCAN": 289.43, "HSE06": 289.45, "PBEsol": 289.43}, "shifts": [{"from": "free AlEt3's C bonded to 3 H and C", "eV": {"r²SCAN": -0.92, "HSE06": -0.9, "PBEsol": -0.94}, "initial-state_part_in_r²SCAN_eV": 0.19, "final-state_part_in_r²SCAN_eV": -1.11}], "in_r²SCAN": {"bader_charge_without_and_with_the_hole_e": [-0.01, -1.11], "species'_gain_of_bader_electrons_with_the_hole": 0.1, "correction_for_the_hole's_images_already_included_eV": 3.52}}, {"line": "Si 2p3/2", "atom": "Si6", "which_is": "surface Si bonded to 3 Si, and to C of the species", "atoms_like_it_with_itself": 1, "bond_lengths_ang": {"Si": [2.37, 2.37, 2.4], "species C": [1.88]}, "height_over_the_clean_face's_outermost_heavy_atom_ang": -1.9, "binding_energy_eV": {"r²SCAN": 104.91, "HSE06": 105.05, "PBEsol": 104.97}, "shifts": [{"from": "the substrate's own line", "eV": {"r²SCAN": -0.02, "HSE06": -0.02, "PBEsol": -0.04}, "initial-state_part_in_r²SCAN_eV": -0.24, "final-state_part_in_r²SCAN_eV": 0.22}], "in_r²SCAN": {"bader_charge_without_and_with_the_hole_e": [0.92, -0.68], "correction_for_the_hole's_images_already_included_eV": 2.66}}, {"line": "Cl 2p3/2", "atom": "Cl7", "which_is": "surface Cl bonded to Al of the species", "atoms_like_it_with_itself": 1, "bond_lengths_ang": {"species Al": [2.13]}, "height_over_the_clean_face's_outermost_heavy_atom_ang": 2.8, "binding_energy_eV": {"r²SCAN": 203.96, "HSE06": 203.94, "PBEsol": 203.94}, "in_r²SCAN": {"bader_charge_without_and_with_the_hole_e": [-0.83, 0.0], "correction_for_the_hole's_images_already_included_eV": 3.42}}], "agreement_of_the_functionals": {"shifts_whose_sign_they_agree_on": 4, "shifts_whose_sign_they_disagree_on": 0, "other_shifts_within_0.1_eV_of_zero_in_one_or_more": 2, "their_mean_span": "0.08 eV, or 14% of the shifts' mean size"}, "clean_face's_top_atoms'_binding_energies_in_r²SCAN_eV": ["Cl bonded to Si, 0.0 Å deep: 204.56", "Si bonded to Cl and 3 Si, 1.9 Å deep: 105.80", "Si bonded to 4 Si, 3.2 Å deep: 104.85"], "structure": {"about": "In Å, with z along the outward normal. The atoms with lines are numbered, and the rest of the species and the slab's nearest atoms follow.", "cell_ang": [[10.872, 0.0, 0.0], [0.0, 10.872, 0.0], [0.0, 0.0, 26.0]], "atoms": ["Al1 0.00 0.00 0.00", "C2 -2.99 -2.69 -2.68", "C3 1.94 0.23 -0.08", "C4 -4.02 -1.63 -2.37", "C5 2.52 1.46 0.62", "Si6 -2.72 -2.98 -4.52", "Cl7 -0.71 -2.01 0.12", "C -0.93 2.82 0.02", "C -1.35 1.38 0.33", "H -1.75 3.53 0.17", "H -0.11 3.15 0.65", "H -0.60 2.94 -1.02", "H -2.25 1.11 -0.22", "H -1.64 1.30 1.39", "H 2.29 1.47 1.69", "H 3.61 1.51 0.52", "H 2.13 2.39 0.20", "H 2.22 0.24 -1.14", "H 2.40 -0.69 0.32", "H -4.12 -1.48 -1.29", "H -3.74 -0.66 -2.80", "H -5.01 -1.90 -2.76", "H -3.27 -3.66 -2.25", "H -2.02 -2.45 -2.25", "Si -1.86 -1.17 -5.79", "Si -4.53 -3.84 -5.78", "Si -1.02 -4.67 -4.63", "Cl -6.25 0.64 -2.55", "Cl -0.68 0.39 -2.73", "Cl -8.81 3.07 -2.73", "Cl 2.11 -2.41 -2.63", "Cl -5.99 -5.14 -2.66", "Cl -3.28 3.04 -2.65", "Cl -0.50 -5.20 -2.70", "Si -3.28 -5.14 -7.28", "Si -0.55 -2.42 -7.29"]}, "run_times": ["the ground state of a slab in VASP, in PBEsol and then r²SCAN, with its answer to a field (102 atoms): 625 s on 16 vCPUs (AMD EPYC).", "the ground state of a slab in VASP, in PBEsol and then r²SCAN and then HSE06 (102 atoms): 817 s on 16 vCPUs (AMD EPYC).", "a core hole of a slab in VASP, in PBEsol and then r²SCAN, 7 runs (102 atoms): 226 to 411 s each on 16 vCPUs (AMD EPYC, Intel Xeon).", "a core hole of a slab in VASP, in PBEsol and then r²SCAN and then HSE06, 7 runs (102 atoms): 370 to 653 s each on 16 vCPUs (AMD EPYC, Intel Xeon)."]}